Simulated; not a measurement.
{"formula": "ZrRh3", "space_group": "Pm-3m", "property": "relaxed structure and ground state", "method": {"name": "rVV10", "program": "VASP 6.6.1", "in_general": "The crystal is relaxed with density functional theory in VASP, a plane-wave PAW code, using rVV10, a nonlocal van der Waals functional, with spin. DFT starts from a learned potential's guess (PET-MAD or PET-OMat) where that lies near the starting structure, and from the starting structure too where the guess goes far. A few collinear magnetic orders are tried wherever a moment survives, and the relaxation keeps the starting symmetry unless such an order lowers it. All this is at 0 K, for perfectly ordered crystals, without zero-point energy, spin–orbit coupling or a Hubbard U. VASP gives the energies, forces and stresses, and our own optimiser moves the atoms and the cell, with the stress corrected for the finite cutoff."}, "structure": {"cell": {"a": 3.991}, "sites": [["Zr", "1a", 0, 0, 0], ["Rh", "3c", 0, 0.5, 0.5]], "relaxed_in": "rVV10", "starting_structure": "a measured one from the Crystallography Open Database", "before_relaxation": {"space_group": "Pm-3m", "cell": {"a": 3.92}, "sites": [["Zr", "1a", 0, 0, 0], ["Rh", "3c", 0, 0.5, 0.5]]}}, "values": {"volume_Å3_per_atom": 15.89, "density_g_per_cm3": 10.45, "formation_energy_eV_per_atom": -0.688, "band_gap_eV": 0.0, "magnetic_order": "none"}, "measured": ["Measured at an unlisted temperature: a = 3.920 Å (Institute of Physics Conference Series 37, 85, 1978; COD 1539035). The relaxed volume is 5.5% larger."], "notes_on_the_results": {"notes": ["Relaxed ZrRh₃: space group Pm-3m, 4 atoms in the primitive cell, 15.89 Å³ per atom, 10.45 g/cm³", "Neighbours: Zr has 12 Rh at 2.82 Å [cuboctahedron]. Rh has 4 Zr at 2.82 Å and 8 Rh at 2.82 Å [cuboctahedron]. The shortest Zr–Zr distance is 3.99 Å.", "Formation energy: −0.688 eV per atom, from hcp Zr (space group P6_3/mmc) and fcc Rh (space group Fm-3m).", "Magnetism: no moments. No lower state came from starting with parallel spins.", "Band gap (rVV10): none, so it is a metal. The density of states at the Fermi level, averaged over about 0.1 eV, is 0.91 per eV per atom."]}, "run_times": {"this_calculation": ["VASP, rVV10 single point, 3 runs (4 atoms, light settings): from 17 s (500 k-points) to 39 s (500 k-points, spin-polarised) on 16 vCPUs, summing to 75 s.", "The learned potential PET-OMat, finite-difference Hessian to precondition DFT's relaxation, 2 runs (4 atoms): 9 to 15 s each on 4 vCPUs (Intel Xeon).", "VASP, rVV10 relaxation, 2 runs (4 atoms, 3 steps): 62 s (500 k-points) and 97 s (13×13×13 k-mesh) on 16 vCPUs.", "VASP, rVV10 single point with band energies (4 atoms, 686 k-points, bands at 100 k-points): 53 s on 16 vCPUs (AMD EPYC).", "Together these used 78 vCPU-minutes."]}}